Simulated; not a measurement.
{"formula": "Cu2TiS3", "space_group": "Cmc2_1", "property": "band gap", "method": {"name": "HSE06, without phonons or spin–orbit coupling, but for the values that name the coupling", "program": "dft", "known_error": "In our tests on nine compounds of Cu with an early transition metal, HSE06 was usually too wide, by 0.3 eV on average, and in two such oxides of Ag it was within 0.25."}, "notes": ["HSE06's band edges were sought on its k-mesh, at points where the ground state's bands lie at or near their edges, and where its own levels pointed to a narrower gap. So a place that symmetry doesn't fix is usually taken from those bands, and is only rough.", "Coordinates of k are in the reciprocal axes of the conventional cell."], "caution": "The crystal's structure or ground state is in some doubt; see the notes after the results.", "values": {"band_gap_eV": 0.94, "gap_type": "indirect", "valence_top_at": "near k = (0, 0.65, 0)", "conduction_bottom_at": "zone-boundary point k = (1, 0, 0)", "least_direct_gap_eV": 1.1, "least_direct_gap_at": "zone-boundary point k = (1, 0, 0)", "band_gap_with_spin_orbit_eV": 0.92}, "structure": {"cell": {"a": 10.96, "b": 6.468, "c": 6.284}, "sites": [["Cu", "8b", 0.1684, 0.1668, 0], ["Ti", "4a", 0, 0.3378, 0.4685], ["S", "4a", 0, 0.3209, 0.8414], ["S", "8b", 0.1665, 0.1626, 0.3608]], "relaxed_in": "r²SCAN", "starting_structure": "a calculated one from the Alexandria database"}, "ground_state": {"method": "r²SCAN", "program": "dft", "energy_above_hull_meV_per_atom": 48, "band_gap_eV": 0.3, "magnetic_order": "none"}, "notes_on_the_results": {"notes": ["The gap with spin–orbit coupling is HSE06's, less the 0.02 eV that the coupling takes from the gap in r²SCAN on this structure.", "The remaining notes are on the crystal's structure and ground state.", "Another structure of this formula, one built by analogy with a form of Cu₂TiTe₃, in space group C2/m, lies 28 meV per atom below the crystal."]}, "run_times": {"this_property": ["HSE06 single point with band energies (12 atoms, 105 k-points, bands at 3 k-points): 31 s on 16 vCPUs (AMD EPYC).", "HSE06 single point (12 atoms, 105 k-points): 27 s on 16 vCPUs (AMD EPYC).", "r²SCAN+SOC single point with band energies (12 atoms, 72 k-points, with a search for the band edges over many further k-points): 35 s on 16 vCPUs (AMD EPYC).", "Together these used 25 vCPU-minutes.", "Of these, the runs added for a study of the band edges with spin–orbit coupling (methods run: r²SCAN+SOC) used 9.3 vCPU-minutes.", "A calculation may also rest on runs that weren't added for it."]}}